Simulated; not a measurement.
{"film": "amorphous In–Ga–Zn oxide (In:Ga:Zn = 4:2:3)", "defect": "two H in an oxygen vacancy", "method": "Plane-wave PAW DFT in VASP 6.6.1, with the potentials In_d, Ga_d_GW, Zn, O and H, at 450 eV, in a periodic amorphous cell of about 72 metal atoms, made self-consistent at the one k-point (¼, ¼, ¼). Each run begins with a rough one in PBEsol, which in a charged cell gives a BRMIX warning, as it starts from neutral atoms. Every run is a single point at a structure that r²SCAN relaxed in our DFT code, in a cell that a learned potential had quenched. A defect's structure is a minimum from a search about one site. It needn't be the lowest there, nor its charge the stable one. The cell has one defect for about 100 O, and a uniform background cancels any charge. Its O are matched to the perfect film's by the least movement, which also names any vacant site, and a distance from the defect is from the nearest of that site and its H. r²SCAN and LAK are meta-GGAs, and HSE06 is a screened hybrid. A shift is a core electron's binding energy, as XPS sees it, less its element's mean in the perfect cell. An initial-state shift has no hole, and is that of the depth of r²SCAN's 1s level, for the metals too. A shift with the hole comes from the cost in total energy of taking an electron from one atom's O 1s, In 3d, Ga 2p or Zn 2p shell and out of the cell, while the valence electrons relax, without spin, and the atoms and the other core electrons are held. That cost less the 1s level's depth is set against its mean over eight O, or two atoms of that metal, drawn at random from the perfect cell, and the difference is added to the initial-state shift. A defect's cell is aligned with the perfect one on the levels of the half of the atoms that lie furthest from the defect. The atoms described are any hydroxyl's O, the nearest metal to any H on metal and, where electrons are trapped, the nearby metal or pair of metals whose spheres gain most s electrons in r²SCAN. Beside an H, those must also match the metals that hold the electrons in our DFT code. If that leaves no O or no metal, the most changed one is added, which is that within 4 Å whose 1s level the defect moves most, up or down. In, Ga and Zn count as bonded to O within 2.65, 2.35 and 2.5 Å, and to H within 2.45, 2.2 and 2.25, and H to O within 1.3. Sites with no such form, which can be most of them, give no value. Two sites that lead to one form count once, and a quantity is over those that have it in all its methods.", "film's_making": "The film is modelled by 6 cubic, periodic and stoichiometric cells of 168 atoms, with no surface and no hydrogen of their own. A learned potential cooled each from a melt, at 10 K/ps from 1,900 to 700 K, at no pressure. 2 more of this film's cells were dropped for beginning to crystallise. r²SCAN relaxed the cells to zero pressure, though a cube keeps a shear stress of about 1 GPa, and aged them: it put a vacancy (neutral, and +2) or a proton at each O, or a hydride beside each metal atom, relaxed, undid that and relaxed again, and kept any form that was over 0.04 eV lower with no O–O or metal–metal bond. A wider search can still find lower ones. A sputtered or ALD film isn't made so, and its structure may differ.", "known_errors": "An initial-state shift can have the wrong sign beside a defect: in our first 450 or so defects, r²SCAN's hole added 0.4 to 1.0 eV at a hydroxyl, and took 0.3 to 1.0 eV from a metal with trapped electrons, 0.2 ± 0.1 from a hydride's metal and 0.1 ± 0.2 from an O beside a vacancy. Beside a charged defect that was alone, with no free carriers, the shifts would be roughly 0.2 eV higher for each positive charge and lower for each negative one, which can be 100% of them, and that isn't added. The few drawn atoms leave the zero of the shifts with a hole unsure by about 0.04 eV, or 8% of a shift of 0.5 eV. In five defects' cells, a cutoff of 600 eV or four k-points moved r²SCAN's shifts by at most 0.01 eV, or 2% of their mean size. Between gases, such shifts were within about 5% of those of PySCF with all electrons, though each metal had only two or three gases. No larger cell was tried, and no second code has repeated a film.", "lab_check": "Against hydroxyls' measured O 1s shifts in eight crystalline hydroxides and oxyhydroxides, r²SCAN's were 14% (0.16 eV) off on average, mostly too small, which passes our bar of 25%. LAK's and HSE06's were 12% off. In amorphous InGaZnO₄, ZnGa₂O₄ and ZnAl₂O₄, seven separations of O 1s from a metal's line, less the same in that metal's own oxide, were 92% (0.23 eV) off in r²SCAN, which misses that bar, though the sources themselves scatter by 0.1 to 0.3 eV. The shifts of metal–metal bonds in GaSe and InSe had the right sign and were 33% too small, but are too few for a test. No shift at a vacancy or a hydride was checked.", "summary_of": "XPS shifts", "density_g/cm³": 6.04, "cells": 6, "the In 3d shift of the nearest metal to an H on metal at charge +2, with the hole, in eV": {"values": 4, "mean": {"r²SCAN": 0.14, "LAK": 0.14, "HSE06": 0.15}, "standard_deviation": {"r²SCAN": 0.24, "LAK": 0.24, "HSE06": 0.26}, "least": {"r²SCAN": -0.15, "LAK": -0.16, "HSE06": -0.16}, "most": {"r²SCAN": 0.42, "LAK": 0.41, "HSE06": 0.46}}, "the In 3d shift of the nearest metal to an H on metal at charge 0, with the hole, in eV": {"values": 8, "mean": {"r²SCAN": -0.02, "LAK": -0.03, "HSE06": -0.03}, "standard_deviation": {"r²SCAN": 0.13, "LAK": 0.14, "HSE06": 0.14}, "least": {"r²SCAN": -0.28, "LAK": -0.29, "HSE06": -0.3}, "most": {"r²SCAN": 0.13, "LAK": 0.14, "HSE06": 0.12}}, "the O 1s shift of a hydroxyl's O at charge +2, with the hole, in eV": {"values": 6, "mean": {"r²SCAN": 1.64, "LAK": 1.8, "HSE06": 1.67}, "standard_deviation": {"r²SCAN": 0.33, "LAK": 0.32, "HSE06": 0.33}, "least": {"r²SCAN": 1.21, "LAK": 1.36, "HSE06": 1.22}, "most": {"r²SCAN": 2.1, "LAK": 2.24, "HSE06": 2.14}}, "the O 1s shift of the most changed O within 4 Å at charge 0, with the hole, in eV": {"values": 6, "mean": {"r²SCAN": -0.45, "LAK": -0.46, "HSE06": -0.46}, "standard_deviation": {"r²SCAN": 0.31, "LAK": 0.31, "HSE06": 0.31}, "least": {"r²SCAN": -0.73, "LAK": -0.73, "HSE06": -0.74}, "most": {"r²SCAN": 0.05, "LAK": 0.06, "HSE06": 0.04}}, "the change from the perfect film in the mean initial-state shift of the O other than a hydroxyl's within 4 Å of the defect at charge +2, in eV": {"values": 6, "mean": {"r²SCAN": 0.21}, "standard_deviation": {"r²SCAN": 0.07}, "least": {"r²SCAN": 0.1}, "most": {"r²SCAN": 0.32}}, "the change from the perfect film in the mean initial-state shift of the O within 4 Å of the defect at charge 0, in eV": {"values": 6, "mean": {"r²SCAN": 0.0}, "standard_deviation": {"r²SCAN": 0.09}, "least": {"r²SCAN": -0.15}, "most": {"r²SCAN": 0.08}}, "the change from the perfect film in the number of the cell's O other than a hydroxyl's with an initial-state shift of over +0.8 eV at charge +2": {"values": 6, "mean": {"r²SCAN": 0.33}, "standard_deviation": {"r²SCAN": 1.37}, "least": {"r²SCAN": -1.0}, "most": {"r²SCAN": 2.0}}, "the change from the perfect film in the number of the cell's O with an initial-state shift of over +0.8 eV at charge 0": {"values": 6, "mean": {"r²SCAN": -0.67}, "standard_deviation": {"r²SCAN": 1.21}, "least": {"r²SCAN": -2.0}, "most": {"r²SCAN": 1.0}}}